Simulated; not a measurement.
{"formula": "YFe5", "space_group": "P6/mmm", "property": "optical response and colour of a metal", "method": {"name": "r²SCAN", "program": "dft", "known_error": "In our tests on 21 metals, its reflectance near 633 nm missed the measured one by 4 percentage points in the median, but by 19 to 28 in copper, TiN and AuAl₂, and in an earlier test by 38 in VN."}, "notes": ["The spectrum is that of independent particles, without local fields or spin–orbit coupling. The free electrons' damping isn't calculated, but taken as 0.1 eV. The transitions between bands are smeared by 0.1 eV, and their lifetimes, which would smooth peaks and dips, are left out.", "A reflectance is a flat surface's at normal incidence, and the colour is that of its mirror reflection in daylight. They and ε are means over polarisations. The film is free-standing and has that mean ε, and the sunlight is AM1.5G. The sphere is far smaller than the wavelength, and a value for a range is a mean over photon energy.", "These are the figures of the magnetic order that is given, and can change much with that order. The plasma energy and colour can be far off if the moments are false.", "The lowest plasmon is taken as the first energy at which ε₁ rises through zero with an ε₂ under 2, or under 5 if that zero is sharp. The strongest peak of energy loss can lie far higher. Over 8 eV ε₁ often grazes zero, so the plasmon can be many eV wide, and another zero could have counted. Its energy hasn't been tested against measurement.", "The remaining notes are on the crystal's structure and ground state.", "r²SCAN puts the magnetic metals Cr, Fe and Co too low in energy beside many of their compounds, so one that has been made can seem unstable, most of all where that element is among its competing phases.", "r²SCAN can give a metal moments that are too large, or that the real one lacks, and can choose the wrong order."], "values": {"unscreened_plasma_energy_of_free_electrons_eV": 4.27, "least_unscreened_plasma_energy_over_polarisations_eV": 4.21, "polarisation_of_plasmon_and_onset": "none, as they are those of the mean ε", "lowest_plasmon_eV": 8.5, "interband_onset_eV": null, "reflectance_percent": {"450 nm": 51, "550 nm": 53, "633 nm": 56, "650 nm": 57}, "permittivity_at_633_nm": {"ε1": -2.7, "ε2": 20}, "interband_ε2": {"0.5 eV": 48, "0.75 eV": 43, "1 eV": 32, "1.25 eV": 30, "1.5 eV": 22, "2 eV": 19, "3 eV": 15, "5 eV": 6.6}, "plasmonic_quality_−ε1/ε2_at_633_nm": 0.14, "colour_CIELAB": {"L*": 78, "a*": 1, "b*": 2, "C*": 2}, "sunlight_absorbed_by_an_opaque_piece_percent": 41, "daylight_through_a_10_nm_film_percent": 25, "width_of_hyperbolic_range_eV": 0.0, "absorption_of_a_small_sphere_in_water_um2_per_um3": {"400 to 700 nm": 16, "700 to 1350 nm": 5.5}, "mean_interband_ε2_from_800_to_2500_nm": 34}, "structure": {"cell": {"a": 5.145, "c": 3.923}, "sites": [["Y", "1a", 0, 0, 0], ["Fe", "2c", "1/3", "2/3", 0], ["Fe", "3g", 0.5, 0, 0.5]], "relaxed_in": "r²SCAN", "starting_structure": "a calculated one from the Materials Project"}, "ground_state": {"method": "r²SCAN", "program": "dft", "energy_above_hull_meV_per_atom": 21, "magnetic_order": "ferromagnetic"}, "notes_on_the_results": {"notes": ["The free electrons' plasma energy is 4.27 eV (4.2 across c and 4.4 along c). With the transitions between bands, the lowest plasmon lies at 8.50 eV, where the mean ε₁ rises through zero and ε₂, with the free electrons' part, is 1.8.", "The mean ε₂ of the transitions between bands is already over 1 at 0.3 eV, the lowest energy that is looked at, so no onset is given. A clear window, in which it stays under 1 just above the plasmon, is looked for only where the plasmon lies under 5 eV.", "At 633 nm, depending on the polarisation, it reflects 54% across c and 60% along c, a contrast of 6 points.", "The absorption of a small sphere of it in water has no strong, clear peak between 0.5 and 5 eV, but rises to 76 μm² per μm³ by 5 eV. The sphere's plasmon needs ε₁ near −3.5 and a small ε₂.", "From 0.99 eV to 1.15 eV, ε₁ is negative for one polarisation and positive for another, and that is the widest of several such stretches. But to count as hyperbolic it has to be larger in size than ε₂ in both, and no such range is 0.05 eV wide. Within that stretch it comes nearest at 1.08 eV, where ε is 2.6 + 33i across c and −18 + 36i along c."]}, "run_times": {"this_property": ["r²SCAN single point with independent-particle optics (6 atoms, 1,300 k-points, 58 empty bands, spin-polarised): 17 min on 4 vCPUs (AMD EPYC)."]}}